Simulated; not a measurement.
{"material": "amorphous Ta₀.₉Sc₀.₁O₂.₄ on monolayer WS₂", "family": "amorphous insulators on monolayer channels", "design": {"channel": "WS2", "host": "Ta", "guest": "Sc", "share": 0.1, "nitrogen": 0}, "what": "one periodic stack of amorphous Ta₀.₉Sc₀.₁O₂.₄ and monolayer WS₂, with two interfaces", "formula": "Sc3Ta29W12H8O81S24", "method": "A stack is periodic, with one perfect trigonal prismatic sheet of 12 formula units between the two faces of a film of the insulator. The film was melted and quenched alone by the learned potential PET-MAD, with every mass set to 25 u, and four hydrogens on each face, which extra anions balance (two H₂O in an oxide). Restraints kept it within 21 Å, the anions apart, and each hydrogen on an anion near its face. That potential, with D3's dispersion, laid the sheet on the film and set the stack's height. Then r²SCAN+rVV10 relaxed its atoms for up to about eight steps at Γ, and r²SCAN at one other k-point lined up the sheet and the film's middle by the potentials at their atoms. The insulator's edges are medians over 6 cells of the glass alone, which PET-MAD quenched and r²SCAN relaxed. They are from PBE0 with 1/ε∞ of exact exchange, in one snapshot of PET-MAD's zero-point and 300 K vibrations. The sheet is cut from the 2H crystal, as r²SCAN+rVV10 relaxes that. Its edges are the free sheet's in HSE06, each moved as spin–orbit coupling moves r²SCAN's. The code is our DFT code, but for the crystal, the spin–orbit shifts and the glass's ε∞, which are VASP's.", "check_against_measurements": {"summary": "This method failed its check, against 20 barriers for holes by photoemission on MoS₂ and WS₂ of one or more layers. A change of insulator was 1.31 eV off (root mean square), where 0.5 was allowed and predicting no change gives 1.28. The values were 1.0 eV off, and the worst, one each of TiO₂ and ZnO, 2.5 eV. Three changes of channel on silica were 0.95 eV off, against 0.57. Six conduction edges by internal photoemission were from 0.4 eV too low to 1.4 eV too high. These figures are from before hydrogen was tethered to the anions in the melt. The channel's gap, which the barrier for electrons subtracts, is unchecked, as are the density, the permittivity and the bonds.", "properties": {}}, "caveats": ["The barriers rest on the dipoles of the film's faces, which the potential and the assumed amount of hydrogen set, and the standard errors leave that out. The potential feels no long-range field, and nothing keeps a film unpolarised. So a stack's barriers are for the film's middle, between faces whose own can differ by 2 eV. An insulator that is grown on a sheet may meet it quite differently, and its screening of the sheet's gap isn't included.", "A stack has a gap if r²SCAN gives it over 0.3 eV at its one k-point. The others are averaged in, and the mean is unsound if they are the majority.", "By our own rule, a cell is partly crystallised if its cations' strongest Bragg peak is over half a perfect crystal's. Glassy ones have 0.15 to 0.4 of it, and some lie between.", "The hybrid's gaps of these glasses can miss those of real films by about 2 eV either way. Silica's is 9.9 eV against a measured 8.9 (Afanas'ev and Stesmans, 2000).", "The quick quench leaves defects in some films, such as molecules of water, or silicon with under four anions."], "this_stack": {"electron_barrier_ev": 0.842, "hole_barrier_ev": 2.639, "r2scan_gap_at_one_k_point_ev": 2.485}, "mean_of_all_stacks": {"electron_barrier_ev": 0.782, "hole_barrier_ev": 2.702, "percent_with_a_gap": 100.0}, "partly_crystallised": false, "strongest_bragg_peak_of_the_cations": 0.316, "closest_pair_across_without_hydrogen": {"atoms": "S–O", "angstrom": 3.03}, "hydrogens_on_no_anion": 0, "oxygens_with_two_or_more_hydrogens": 1, "quench_ps": 14.1, "structure_from_learned_potential": {"lattice_angstrom": [[10.97, 0.0, 0.0], [-5.485, 9.5, 0.0], [0.0, 0.0, 26.34]], "sites_fractional": [["W", 0.1671, 0.6639, 0.0577], ["S", 0.8332, 0.3303, 0.9976], ["S", 0.8336, 0.3302, 0.1162], ["W", 0.3334, 0.997, 0.0576], ["S", 0.0009, 0.6637, 0.9982], ["S", 1.0, 0.6628, 0.1168], ["W", 0.1679, 0.1632, 0.0568], ["S", 0.8341, 0.8297, 0.9979], ["S", 0.833, 0.8306, 0.1167], ["W", 0.334, 0.497, 0.0576], ["S", 0.0008, 0.1633, 0.9976], ["S", 0.0003, 0.1632, 0.1149], ["W", 0.5005, 0.8304, 0.0573], ["S", 0.1665, 0.4962, 0.999], ["S", 0.1665, 0.4967, 0.1166], ["W", 0.5004, 0.3304, 0.0573], ["S", 0.1665, 0.9952, 0.9985], ["S", 0.1674, 0.9979, 0.1168], ["W", 0.6674, 0.6638, 0.0572], ["S", 0.3345, 0.3315, 0.9982], ["S", 0.3334, 0.3299, 0.1165], ["W", 0.8331, 0.9959, 0.0567], ["S", 0.5002, 0.6638, 0.9981], ["S", 0.5008, 0.6641, 0.1165], ["W", 0.6672, 0.1639, 0.0571], ["S", 0.3335, 0.8306, 0.9985], ["S", 0.3343, 0.8309, 0.1168], ["W", 0.8336, 0.4966, 0.0573], ["S", 0.4995, 0.1634, 0.998], ["S", 0.5011, 0.1643, 0.1165], ["W", 0.0001, 0.8302, 0.0578], ["S", 0.6671, 0.4972, 0.9979], ["S", 0.6671, 0.4968, 0.1165], ["W", 0.9993, 0.3301, 0.057], ["S", 0.6666, 0.9967, 0.9978], ["S", 0.6677, 0.9978, 0.1162], ["O", 0.5861, 0.101, 0.4438], ["O", 0.2468, 0.6442, 0.8976], ["O", 0.0593, 0.9662, 0.4019], ["O", 0.3079, 0.4175, 0.3923], ["O", 0.2898, 0.1253, 0.3555], ["Ta", 0.1334, 0.8232, 0.7746], ["Ta", 0.7033, 0.442, 0.7698], ["O", 0.7723, 0.4705, 0.3074], ["O", 0.6587, 0.6087, 0.3935], ["O", 0.5055, 0.2183, 0.6988], ["Ta", 0.0321, 0.5781, 0.4399], ["O", 0.0797, 0.2143, 0.3592], ["O", 0.5363, 0.4883, 0.5595], ["O", 0.6033, 0.0402, 0.7406], ["O", 0.0575, 0.7182, 0.5009], ["O", 0.3382, 0.7862, 0.7425], ["O", 0.8683, 0.1562, 0.6974], ["Ta", 0.532, 0.8549, 0.7661], ["Ta", 0.4026, 0.2039, 0.7614], ["O", 0.0608, 0.4241, 0.5768], ["O", 0.5045, 0.3939, 0.3309], ["O", 0.9639, 0.0511, 0.8713], ["O", 0.11, 0.8555, 0.7008], ["Ta", 0.7182, 0.1874, 0.6916], ["O", 0.8098, 0.554, 0.8169], ["O", 0.7686, 0.7652, 0.5443], ["Ta", 0.5802, 0.5789, 0.6962], ["Ta", 0.6113, 0.0389, 0.569], ["Ta", 0.9086, 0.7, 0.5466], ["O", 0.8614, 0.5391, 0.404], ["Ta", 0.5986, 0.0638, 0.3725], ["O", 0.9345, 0.2882, 0.2801], ["O", 0.9822, 0.0812, 0.2256], ["Ta", 0.8533, 0.8902, 0.8307], ["O", 0.917, 0.4221, 0.4896], ["Ta", 0.2289, 0.9529, 0.3988], ["O", 0.7965, 0.3186, 0.632], ["O", 0.9137, 0.9932, 0.32], ["O", 0.3556, 0.5624, 0.5691], ["O", 0.2699, 0.5354, 0.7826], ["O", 0.2259, 0.1483, 0.9007], ["O", 0.4571, 0.7791, 0.8314], ["O", 0.5946, 0.0586, 0.6373], ["O", 0.1906, 0.557, 0.4605], ["Ta", 0.0712, 0.9146, 0.6401], ["Ta", 0.063, 0.1924, 0.712], ["Ta", 0.1422, 0.378, 0.4297], ["Ta", 0.3153, 0.3003, 0.3406], ["O", 0.5308, 0.4536, 0.7577], ["O", 0.8677, 0.5219, 0.5762], ["O", 0.5697, 0.3403, 0.4363], ["O", 0.3278, 0.6327, 0.664], ["Ta", 0.7538, 0.289, 0.2845], ["O", 0.7275, 0.9176, 0.7919], ["O", 0.2404, 0.2682, 0.6008], ["O", 0.3806, 0.2275, 0.5222], ["Ta", 0.5779, 0.6795, 0.568], ["O", 0.2154, 0.349, 0.493], ["O", 0.2501, 0.1969, 0.7099], ["Ta", 0.5179, 0.1984, 0.4853], ["Ta", 0.1458, 0.2092, 0.8492], ["Ta", 0.336, 0.366, 0.5454], ["O", 0.4493, 0.0167, 0.5355], ["O", 0.7512, 0.571, 0.7043], ["O", 0.8067, 0.1477, 0.5536], ["O", 0.6565, 0.2581, 0.5368], ["O", 0.5372, 0.6606, 0.4885], ["Ta", 0.3365, 0.5823, 0.8492], ["Ta", 0.0201, 0.1807, 0.2866], ["Ta", 0.8711, 0.349, 0.5545], ["O", 0.6684, 0.2611, 0.3621], ["O", 0.9836, 0.8545, 0.7926], ["O", 0.0414, 0.1545, 0.7806], ["Sc", 0.3649, 0.2202, 0.6468], ["O", 0.7416, 0.0169, 0.384], ["O", 0.6422, 0.0897, 0.2999], ["O", 0.987, 0.1837, 0.4461], ["O", 0.0101, 0.0361, 0.6624], ["O", 0.1363, 0.7554, 0.4019], ["O", 0.8303, 0.7517, 0.2747], ["O", 0.3994, 0.9577, 0.369], ["O", 0.1334, 0.383, 0.706], ["Sc", 0.8785, 0.5244, 0.6575], ["O", 0.5461, 0.7151, 0.7313], ["O", 0.023, 0.4299, 0.394], ["O", 0.4827, 0.5573, 0.8708], ["O", 0.1812, 0.3842, 0.8706], ["O", 0.6992, 0.2896, 0.2228], ["O", 0.6355, 0.7002, 0.6363], ["Ta", 0.9242, 0.034, 0.4013], ["O", 0.9213, 0.7233, 0.6253], ["O", 0.819, 0.8809, 0.4469], ["O", 0.0797, 0.5727, 0.6605], ["O", 0.7993, 0.3656, 0.7277], ["Ta", 0.2166, 0.5933, 0.6038], ["O", 0.3041, 0.258, 0.8098], ["O", 0.0507, 0.8982, 0.5599], ["Ta", 0.6988, 0.6897, 0.4581], ["O", 0.5693, 0.8548, 0.5644], ["O", 0.2351, 0.7541, 0.5773], ["O", 0.2212, 0.2895, 0.2774], ["O", 0.4575, 0.4317, 0.6593], ["O", 0.2989, 0.0119, 0.7735], ["O", 0.303, 0.016, 0.4622], ["O", 0.7846, 0.5981, 0.4892], ["O", 0.5695, 0.2631, 0.8003], ["O", 0.177, 0.7979, 0.8403], ["Ta", 0.2028, 0.5892, 0.7218], ["O", 0.2608, 0.0184, 0.6166], ["O", 0.7439, 0.7524, 0.8722], ["Ta", 0.6845, 0.4498, 0.3734], ["O", 0.0704, 0.63, 0.7545], ["Sc", 0.2363, 0.914, 0.5383], ["H", 0.9893, 0.088, 0.1888], ["H", 0.8136, 0.6588, 0.2844], ["H", 0.8305, 0.7535, 0.2382], ["H", 0.8753, 0.8992, 0.303], ["H", 0.5881, 0.6263, 0.8723], ["H", 0.1976, 0.7494, 0.8672], ["H", 0.3251, 0.1797, 0.9001], ["H", 0.1731, 0.5736, 0.9187]]}, "structure_after_r2scan": {"lattice_angstrom": [[10.97, 0.0, 0.0], [-5.485, 9.5, 0.0], [0.0, 0.0, 26.34]], "sites_fractional": [["W", 0.1394, 0.6653, 0.0604], ["S", 0.8055, 0.3313, 0.0], ["S", 0.8062, 0.3311, 0.1194], ["W", 0.3058, 0.9981, 0.0603], ["S", 0.9728, 0.6648, 0.0006], ["S", 0.9721, 0.6642, 0.1199], ["W", 0.1401, 0.1645, 0.0597], ["S", 0.806, 0.8306, 0.0003], ["S", 0.8054, 0.831, 0.1197], ["W", 0.3065, 0.4981, 0.0603], ["S", 0.9728, 0.1643, 0.0001], ["S", 0.9722, 0.1645, 0.1183], ["W", 0.4727, 0.8314, 0.0601], ["S", 0.1389, 0.4978, 0.0013], ["S", 0.1388, 0.4974, 0.1196], ["W", 0.4728, 0.3314, 0.0602], ["S", 0.1385, 0.9965, 0.0007], ["S", 0.1392, 0.9982, 0.1198], ["W", 0.6393, 0.6643, 0.06], ["S", 0.3067, 0.3322, 0.0005], ["S", 0.306, 0.331, 0.1198], ["W", 0.8052, 0.9969, 0.0596], ["S", 0.4728, 0.6648, 0.0005], ["S", 0.4729, 0.6647, 0.1198], ["W", 0.6395, 0.1647, 0.0599], ["S", 0.306, 0.8321, 0.0008], ["S", 0.3063, 0.8317, 0.1199], ["W", 0.8059, 0.4976, 0.06], ["S", 0.4721, 0.1645, 0.0005], ["S", 0.4732, 0.1649, 0.1197], ["W", 0.9724, 0.831, 0.0603], ["S", 0.6394, 0.4978, 0.0004], ["S", 0.6396, 0.4978, 0.1197], ["W", 0.9716, 0.3312, 0.0597], ["S", 0.6388, 0.9975, 0.0002], ["S", 0.6397, 0.9984, 0.1196], ["O", 0.5927, 0.1024, 0.4429], ["O", 0.2659, 0.6513, 0.8997], ["O", 0.068, 0.9667, 0.4011], ["O", 0.3154, 0.417, 0.3895], ["O", 0.3007, 0.127, 0.3549], ["Ta", 0.1468, 0.8209, 0.7732], ["Ta", 0.7107, 0.4427, 0.7685], ["O", 0.783, 0.4659, 0.3073], ["O", 0.6725, 0.61, 0.392], ["O", 0.5163, 0.2237, 0.6976], ["Ta", 0.0395, 0.5757, 0.4388], ["O", 0.0846, 0.213, 0.3581], ["O", 0.5423, 0.4848, 0.56], ["O", 0.609, 0.0405, 0.7392], ["O", 0.0669, 0.7178, 0.5003], ["O", 0.3415, 0.7864, 0.7426], ["O", 0.8758, 0.1554, 0.6967], ["Ta", 0.5422, 0.8556, 0.7658], ["Ta", 0.4103, 0.2028, 0.7607], ["O", 0.0707, 0.424, 0.5758], ["O", 0.5123, 0.3977, 0.3286], ["O", 0.9748, 0.0536, 0.8697], ["O", 0.1256, 0.8586, 0.6997], ["Ta", 0.7262, 0.1872, 0.6907], ["O", 0.8175, 0.5554, 0.8155], ["O", 0.7767, 0.7616, 0.5434], ["Ta", 0.5856, 0.5787, 0.6953], ["Ta", 0.6193, 0.0377, 0.5675], ["Ta", 0.9188, 0.6996, 0.546], ["O", 0.8649, 0.5285, 0.4036], ["Ta", 0.6023, 0.0565, 0.3724], ["O", 0.9417, 0.29, 0.2748], ["O", 0.9849, 0.064, 0.228], ["Ta", 0.8676, 0.8948, 0.8274], ["O", 0.9287, 0.4228, 0.4895], ["Ta", 0.2357, 0.9519, 0.3972], ["O", 0.8078, 0.3195, 0.6313], ["O", 0.9165, 0.9942, 0.3211], ["O", 0.3644, 0.5631, 0.5682], ["O", 0.275, 0.5392, 0.7835], ["O", 0.2394, 0.1507, 0.9005], ["O", 0.4677, 0.7811, 0.8302], ["O", 0.6028, 0.0596, 0.6356], ["O", 0.1991, 0.5566, 0.4575], ["Ta", 0.0831, 0.9163, 0.6395], ["Ta", 0.0716, 0.1917, 0.7112], ["Ta", 0.1495, 0.3749, 0.4271], ["Ta", 0.3232, 0.3002, 0.3379], ["O", 0.538, 0.4544, 0.7566], ["O", 0.8732, 0.52, 0.5757], ["O", 0.5763, 0.3402, 0.435], ["O", 0.3364, 0.6342, 0.6632], ["Ta", 0.7564, 0.2806, 0.2849], ["O", 0.7381, 0.9173, 0.7876], ["O", 0.2455, 0.2674, 0.5998], ["O", 0.3876, 0.2268, 0.5221], ["Ta", 0.5856, 0.6778, 0.5668], ["O", 0.227, 0.3512, 0.4904], ["O", 0.2584, 0.1941, 0.7088], ["Ta", 0.5259, 0.2001, 0.4847], ["Ta", 0.157, 0.2103, 0.8499], ["Ta", 0.3422, 0.3665, 0.5448], ["O", 0.4578, 0.0176, 0.5341], ["O", 0.7573, 0.57, 0.703], ["O", 0.8147, 0.1477, 0.5527], ["O", 0.6655, 0.2593, 0.5357], ["O", 0.5468, 0.6558, 0.4879], ["Ta", 0.3464, 0.583, 0.8501], ["Ta", 0.0248, 0.1811, 0.2854], ["Ta", 0.8805, 0.3488, 0.5544], ["O", 0.6589, 0.2512, 0.3581], ["O", 0.9988, 0.8564, 0.7911], ["O", 0.0511, 0.1542, 0.7796], ["Sc", 0.3749, 0.2233, 0.6459], ["O", 0.744, 0.0092, 0.3879], ["O", 0.6629, 0.0811, 0.302], ["O", 0.9951, 0.1827, 0.4452], ["O", 0.0161, 0.0327, 0.6621], ["O", 0.1385, 0.7533, 0.4013], ["O", 0.8344, 0.7572, 0.2729], ["O", 0.4043, 0.9493, 0.3684], ["O", 0.1447, 0.3827, 0.7057], ["Sc", 0.8878, 0.5256, 0.657], ["O", 0.5474, 0.7125, 0.7297], ["O", 0.0284, 0.4266, 0.3924], ["O", 0.4961, 0.5611, 0.8694], ["O", 0.1945, 0.3865, 0.8707], ["O", 0.6795, 0.2698, 0.2266], ["O", 0.6451, 0.6982, 0.635], ["Ta", 0.9301, 0.0314, 0.4007], ["O", 0.9352, 0.7238, 0.6248], ["O", 0.8322, 0.8783, 0.4474], ["O", 0.0879, 0.5692, 0.659], ["O", 0.8061, 0.364, 0.7269], ["Ta", 0.2251, 0.595, 0.6031], ["O", 0.3115, 0.2572, 0.8082], ["O", 0.0598, 0.898, 0.5595], ["Ta", 0.7099, 0.6874, 0.4574], ["O", 0.5774, 0.8533, 0.5635], ["O", 0.2438, 0.7569, 0.5774], ["O", 0.2249, 0.2881, 0.2758], ["O", 0.4581, 0.4332, 0.6592], ["O", 0.3115, 0.0123, 0.7734], ["O", 0.3101, 0.0165, 0.4605], ["O", 0.7965, 0.5964, 0.4881], ["O", 0.5774, 0.2638, 0.7994], ["O", 0.1856, 0.7902, 0.8387], ["Ta", 0.212, 0.5901, 0.7216], ["O", 0.2715, 0.0224, 0.6151], ["O", 0.7583, 0.7567, 0.8681], ["Ta", 0.6904, 0.447, 0.3716], ["O", 0.073, 0.627, 0.7514], ["Sc", 0.2446, 0.9151, 0.5367], ["H", 0.9813, 0.0933, 0.1934], ["H", 0.8238, 0.6658, 0.2806], ["H", 0.853, 0.7729, 0.237], ["H", 0.8761, 0.9009, 0.3034], ["H", 0.6009, 0.631, 0.8703], ["H", 0.2136, 0.7527, 0.8672], ["H", 0.3388, 0.1825, 0.9004], ["H", 0.1949, 0.5843, 0.9228]]}, "definitions": "The barrier for holes is the channel's valence edge less the insulator's, and that for electrons is the insulator's conduction edge less the channel's. By our own rule, the glass's valence edge passes over one filled level for every 20 anions, which in oxides usually puts it 0.2 to 0.7 eV under the highest, and with nitrogen can put it further. Its conduction edge passes over up to as many empty levels that are spread over fewer than ten atoms.", "run_times": ["r²SCAN and HSE06 on the channel in our DFT code, 2 runs (3 to 12 atoms): 22 to 28 s each on 16 vCPUs (AMD EPYC, Intel Xeon).", "melt, quench and vibrations of the glass with PET-MAD, 6 runs (102 atoms): 1,667 to 2,326 s each on 4 vCPUs (AMD EPYC).", "r²SCAN relaxation of the glass in our DFT code, 6 runs (102 atoms): 134 to 610 s each on 16 vCPUs (AMD EPYC, Intel Xeon).", "levels of the glass in our DFT code, once with HSE06 and twice with dielectric-dependent PBE0, 6 runs (102 atoms): 219 to 523 s each on 16 vCPUs (AMD EPYC, Intel Xeon).", "melt and quench of the film with PET-MAD, 16 runs (121 atoms): 1,872 to 2,459 s each on 4 vCPUs (AMD EPYC).", "relaxation of the sheet on the film with PET-MAD and D3, 16 runs (157 atoms): 323 to 616 s each on 4 vCPUs (AMD EPYC).", "r²SCAN+rVV10 relaxation of the stack in our DFT code, 16 runs (157 atoms): 62 to 310 s each on 16 vCPUs (AMD EPYC, Intel Xeon)."]}